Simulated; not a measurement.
{"series": "Permittivity and gap: perovskite SrZrO₃, as a (111) film under biaxial strain", "what_changes": "the strain", "about": "These values are gathered from the members' own records, and the series may have further members that aren't given here. A pair of members is compared in the methods that have both. The methods disagree on it if two put it in opposite orders, each by more than any stated margin, and it's otherwise too close to tell if one is within that margin. Signs are counted likewise. A percentage is null where the mean size is within the margin. Agreement between methods doesn't show that they're right.", "quantities": [{"quantity": "1000 over the static permittivity normal to the film", "methods_and_checks": ["DFT in VASP at 0 K, in small ordered cells, from structures that the learned potential PET-MAD proposed. Each functional has its own relaxations. A ferroelectric cell's permittivity is that of one frozen domain. So a dopant or strain that makes it more polar can lower it here, and yet raise it at room temperature, by bringing the Curie point nearer. No such permittivity has a check against measurements. Of the checks against measurements that bear on such cells, r²SCAN+rVV10 passed 2 and missed 1, as the members' records say."], "members": [{"member": "−2%", "r²SCAN+rVV10": 29.8, "PBEsol": 27.7, "LDA": 31.0}, {"member": "0%", "r²SCAN+rVV10": 28.1, "PBEsol": 25.7, "LDA": 29.0}, {"member": "+2%", "r²SCAN+rVV10": 28.4, "PBEsol": 25.8, "LDA": 29.5}], "agreement": {"margin": 0.4, "all methods": {"on_each_member's_sign": {"agree": 3, "disagree": 0}, "on_each_pair's_order": {"agree": 2, "disagree": 0, "too_close_to_tell": 1}}, "PBEsol against r²SCAN+rVV10": {"on_each_member's_sign": {"agree": 3, "disagree": 0}, "on_each_pair's_order": {"agree": 2, "disagree": 0, "too_close_to_tell": 1}, "mean_difference": -2.37, "mean_absolute_difference_as_percent_of_the_mean_size": 8.2, "mean_absolute_difference_in_changes_between_members_as_percent_of_their_mean_size": 29.4}, "LDA against r²SCAN+rVV10": {"on_each_member's_sign": {"agree": 3, "disagree": 0}, "on_each_pair's_order": {"agree": 2, "disagree": 0, "too_close_to_tell": 1}, "mean_difference": 1.07, "mean_absolute_difference_as_percent_of_the_mean_size": 3.7, "mean_absolute_difference_in_changes_between_members_as_percent_of_their_mean_size": 17.6}}}, {"quantity": "1000 over the mean static permittivity", "methods_and_checks": ["DFT in VASP at 0 K, in small ordered cells, from structures that the learned potential PET-MAD proposed. Each functional has its own relaxations. A ferroelectric cell's permittivity is that of one frozen domain. So a dopant or strain that makes it more polar can lower it here, and yet raise it at room temperature, by bringing the Curie point nearer. No such permittivity has a check against measurements. Of the checks against measurements that bear on such cells, r²SCAN+rVV10 passed 2 and missed 1, as the members' records say."], "members": [{"member": "−2%", "r²SCAN+rVV10": 33.6, "PBEsol": 31.2, "LDA": 34.3}, {"member": "0%", "r²SCAN+rVV10": 29.0, "PBEsol": 26.6, "LDA": 29.8}, {"member": "+2%", "r²SCAN+rVV10": 25.2, "PBEsol": 22.9, "LDA": 26.8}], "agreement": {"margin": 0.5, "all methods": {"on_each_member's_sign": {"agree": 3, "disagree": 0}, "on_each_pair's_order": {"agree": 3, "disagree": 0}}, "PBEsol against r²SCAN+rVV10": {"on_each_member's_sign": {"agree": 3, "disagree": 0}, "on_each_pair's_order": {"agree": 3, "disagree": 0}, "mean_difference": -2.37, "mean_absolute_difference_as_percent_of_the_mean_size": 8.1, "mean_absolute_difference_in_changes_between_members_as_percent_of_their_mean_size": 1.2}, "LDA against r²SCAN+rVV10": {"on_each_member's_sign": {"agree": 3, "disagree": 0}, "on_each_pair's_order": {"agree": 3, "disagree": 0}, "mean_difference": 1.03, "mean_absolute_difference_as_percent_of_the_mean_size": 3.5, "mean_absolute_difference_in_changes_between_members_as_percent_of_their_mean_size": 10.7}}}, {"quantity": "the permittivity between fields of ±1 MV/cm normal to the film", "methods_and_checks": ["DFT in VASP at 0 K, in small ordered cells, from structures that the learned potential PET-MAD proposed. Each functional has its own relaxations. For such cells it has no check against measurements."], "members": [{"member": "−2%", "r²SCAN+rVV10": 33.5, "PBEsol": 36.2, "LDA": 32.6}, {"member": "0%", "r²SCAN+rVV10": 35.9, "PBEsol": 38.8, "LDA": 33.4}, {"member": "+2%", "r²SCAN+rVV10": 35.0, "PBEsol": 38.8, "LDA": 34.0}], "agreement": {"margin": 1.0, "all methods": {"on_each_member's_sign": {"agree": 3, "disagree": 0}, "on_each_pair's_order": {"agree": 1, "disagree": 0, "too_close_to_tell": 2}}, "PBEsol against r²SCAN+rVV10": {"on_each_member's_sign": {"agree": 3, "disagree": 0}, "on_each_pair's_order": {"agree": 2, "disagree": 0, "too_close_to_tell": 1}, "mean_difference": 3.13, "mean_absolute_difference_as_percent_of_the_mean_size": 9.0, "mean_absolute_difference_in_changes_between_members_as_percent_of_their_mean_size": 45.8}, "LDA against r²SCAN+rVV10": {"on_each_member's_sign": {"agree": 3, "disagree": 0}, "on_each_pair's_order": {"agree": 1, "disagree": 0, "too_close_to_tell": 2}, "mean_difference": -1.47, "mean_absolute_difference_as_percent_of_the_mean_size": 4.2, "mean_absolute_difference_in_changes_between_members_as_percent_of_their_mean_size": 66.7}}}, {"quantity": "the gap, in eV", "methods_and_checks": ["DFT in VASP at 0 K, in small ordered cells, from structures that the learned potential PET-MAD proposed. Each functional has its own relaxations, but for the hybrids and any G₀W₀, which are on the r²SCAN+rVV10 structures. Of the checks against measurements that bear on such cells, HSE06 passed 1 and missed none, as the members' records say."], "members": [{"member": "−2%", "r²SCAN+rVV10": 4.34, "PBEsol": 3.79, "LDA": 3.8, "HSE06": 5.41, "dielectric-dependent hybrid": 5.83}, {"member": "0%", "r²SCAN+rVV10": 4.29, "PBEsol": 3.75, "LDA": 3.79, "HSE06": 5.35, "dielectric-dependent hybrid": 5.77}, {"member": "+2%", "r²SCAN+rVV10": 4.15, "PBEsol": 3.62, "LDA": 3.68, "HSE06": 5.21, "dielectric-dependent hybrid": 5.63}], "agreement": {"margin": 0.02, "all methods": {"on_each_member's_sign": {"agree": 3, "disagree": 0}, "on_each_pair's_order": {"agree": 2, "disagree": 0, "too_close_to_tell": 1}}, "PBEsol against r²SCAN+rVV10": {"on_each_member's_sign": {"agree": 3, "disagree": 0}, "on_each_pair's_order": {"agree": 3, "disagree": 0}, "mean_difference": -0.54, "mean_absolute_difference_as_percent_of_the_mean_size": 12.7, "mean_absolute_difference_in_changes_between_members_as_percent_of_their_mean_size": 10.5}, "LDA against r²SCAN+rVV10": {"on_each_member's_sign": {"agree": 3, "disagree": 0}, "on_each_pair's_order": {"agree": 2, "disagree": 0, "too_close_to_tell": 1}, "mean_difference": -0.503, "mean_absolute_difference_as_percent_of_the_mean_size": 11.8, "mean_absolute_difference_in_changes_between_members_as_percent_of_their_mean_size": 36.8}, "HSE06 against r²SCAN+rVV10": {"on_each_member's_sign": {"agree": 3, "disagree": 0}, "on_each_pair's_order": {"agree": 3, "disagree": 0}, "mean_difference": 1.06, "mean_absolute_difference_as_percent_of_the_mean_size": 25.0, "mean_absolute_difference_in_changes_between_members_as_percent_of_their_mean_size": 5.3}, "dielectric-dependent hybrid against r²SCAN+rVV10": {"on_each_member's_sign": {"agree": 3, "disagree": 0}, "on_each_pair's_order": {"agree": 3, "disagree": 0}, "mean_difference": 1.48, "mean_absolute_difference_as_percent_of_the_mean_size": 34.8, "mean_absolute_difference_in_changes_between_members_as_percent_of_their_mean_size": 5.3}}}]}